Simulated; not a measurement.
{"formula": "Y5Ir4Zn", "space_group": "P4/mmm", "property": "orbital make-up of the electronic states", "method": {"name": "r²SCAN, with Löwdin's projections of the states", "program": "our DFT code", "known_error": "In our tests on 61 crystals, our DFT code and VASP agreed within 0.05 eV on a centre and 1 point on a share nine times in ten, but another choice of orbitals often changes a share by 10 to 60% of itself, and typically moves a centre by 0.1 eV, or by 0.3 for an early metal's d and 0.7 for a metal's p."}, "notes": ["Our DFT code projects the states on free atoms' orbitals, made orthogonal by Löwdin's method, and our own script averages over energy, so counts and shares are approximate.", "A shell's centre is the mean energy of the middle 80% of its filled states, over all its element's atoms, and its marks are the means around their 10% and 90% points. Its count includes its share of the bonds, so a formally empty shell has one too.", "In our tests against measurement (in arXiv:1505.05245 and arXiv:2007.11150), r²SCAN put the d states of Zn and Cd 1.6 to 3.2 eV too high.", "Energies are from the Fermi level, and states are counted down to −12 eV, or −17 for Y 4d and Zn 3d. A shell may have gaps between its marks, so its centre is a mean and needn't be a level. Weight in a distant band can pull a mark far out, and the centre too.", "Densities of states are of both spins, and are converged to about 5%, except beside narrow peaks and in dips. Those at the Fermi level are averaged over about 0.1 eV, so beside a steep edge they take in its tail.", "The rest of the states lies in shells that aren't named, such as most elements' outer s, or in no orbital, as between the atoms. Most metals' empty p shells aren't projected on, so their neighbours' counts and shares take in part of that weight.", "The d shell of Y is wide enough to take in part of the neighbours' states, so its weight in the filled states and at the Fermi level can be too high.", "These states are calculated without spin–orbit coupling, which would split Ir 5d."], "caution": "The crystal's structure or ground state is in some doubt; see the notes after the results.", "values": {"filled_shells": {"Y 4d": {"electrons_per_atom": 2.2, "centre_eV": -2.72, "lower_mark_eV": -4.6, "upper_mark_eV": -0.7}, "Ir 5d": {"electrons_per_atom": 8.1, "centre_eV": -2.62, "lower_mark_eV": -3.8, "upper_mark_eV": -1.5}, "Zn 3d": {"electrons_per_atom": 9.9, "centre_eV": -7.42, "lower_mark_eV": -7.5, "upper_mark_eV": -7.3}}, "states_at_the_fermi_level_per_eV_per_atom": 0.33, "mean_states_per_eV_per_atom_in_ranges_from_the_fermi_level": {"−1.5 to 0 eV": 0.45, "−0.3 to 0 eV": 0.21, "0 to 0.3 eV": 0.47, "0 to 1.5 eV": 0.58}, "shares_at_the_fermi_level_percent": {"Y 4d": 39, "Ir 5d": 37, "the rest": 24}, "states_at_the_fermi_level_per_eV_per_atom_of_its_element": {"Y 4d": 0.26, "Ir 5d": 0.3, "Zn 3d": 0.008}}, "structure": {"cell": {"a": 3.437, "c": 17.317}, "sites": [["Y", "1a", 0, 0, 0], ["Y", "2g", 0, 0, 0.1959], ["Y", "2g", 0, 0, 0.3913], ["Ir", "2h", 0.5, 0.5, 0.0987], ["Ir", "2h", 0.5, 0.5, 0.2968], ["Zn", "1d", 0.5, 0.5, 0.5]], "relaxed_in": "r²SCAN", "starting_structure": "a calculated one from the Alexandria database"}, "ground_state": {"method": "r²SCAN", "program": "our DFT code", "energy_above_hull_meV_per_atom": 54, "magnetic_order": "antiferromagnetic", "kind_of_order_is_decided_in_this_method": false}, "notes_on_the_results": {"notes": ["Within 1.5 eV of the Fermi level the density of states, per eV and atom and averaged over about 0.1 eV, is highest (0.76) at the upper end of that range. Within 1.5 eV of the Fermi level it is lowest (0.19) at −0.20 eV.", "The remaining notes are on the crystal's structure and ground state.", "The magnetic order is undecided, since the lowest states are too close to rank with confidence. DFT often gives a metal weak moments that the real one lacks, so this one's may not be real."]}, "run_times": {"this_property": ["Our DFT code, r²SCAN single point with density of states, 2 runs (10 atoms, 1,444-point k-mesh for the density of states, spin-polarised): 93 s (300 k-points) and 1.7 min (1,024 k-points) on 16 vCPUs (AMD EPYC)."]}}